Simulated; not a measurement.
{"formula": "PrP3O9·3H2O", "space_group": "P-6", "property": "electric field gradients and quadrupole couplings", "method": {"name": "r²SCAN", "program": "our DFT code", "known_error": "In our tests on 74 crystals, 83 quadrupole couplings of various elements lay typically 10% from the measured ones, and within 25% four times in five, though small ones can be far off."}, "notes": ["The gradients are for atoms at rest. Vzz is the tensor's principal value of largest size. A coupling is the size of eQVzz/h, for the isotope's tabulated quadrupole moment Q (Stone, IAEA, INDC(NDS)-0833, 2021). A site's number counts its element's sites in the structure's order.", "Our tests had no ²H. Where water or a CH₃, NH₃ or NH₄ group turns, a measured coupling is an average, and can be far smaller.", "Any hyperfine field from the 4f moments of Pr is left out.", "The remaining notes are on the crystal's structure and ground state.", "Pr is calculated as trivalent, with its 4f electrons held in the core, so their moment and levels are left out. Its PAW file is pslibrary's, regenerated with an added f projector that was set by agreement with VASP.", "Pr's filled 4f level can really lie above the anions' bands, and narrow the gap greatly.", "The gap in r²SCAN is usually too narrow, unless a real 4f level lies inside it."], "caution": "Some of these results are doubtful; see the notes after them.", "values": {"sites": {"Pr": {"Vzz_1e21_V_per_m2": null}, "H": {"Vzz_1e21_V_per_m2": 4.04, "asymmetry": 0.13, "isotope": "2H", "quadrupole_coupling_size_MHz": 0.279, "highest_NQR_line_MHz": 0.218}, "P": {"Vzz_1e21_V_per_m2": -8.0, "asymmetry": 0.81}, "O1": {"Vzz_1e21_V_per_m2": -15.8, "asymmetry": 0.65, "Vzz_axis": "at right angles to c", "isotope": "17O", "quadrupole_coupling_size_MHz": 9.79, "highest_NQR_line_MHz": 2.74}, "O2": {"Vzz_1e21_V_per_m2": 13.7, "asymmetry": 0.42, "Vzz_axis": "at right angles to c", "isotope": "17O", "quadrupole_coupling_size_MHz": 8.49, "highest_NQR_line_MHz": 2.47}, "O3": {"Vzz_1e21_V_per_m2": 8.56, "asymmetry": 0.28, "Vzz_axis": "towards a neighbouring P", "isotope": "17O", "quadrupole_coupling_size_MHz": 5.3, "highest_NQR_line_MHz": 1.57}}}, "structure": {"cell": {"a": 6.672, "c": 6.137}, "sites": [["Pr", "1a", 0, 0, 0], ["H", "6l", 0.0402, 0.4929, 0.1242], ["P", "3k", 0.386, 0.279, 0.5], ["O", "3j", 0.0325, 0.3999, 0], ["O", "3k", 0.476, 0.0974, 0.5], ["O", "6l", 0.2668, 0.2617, 0.2905]], "relaxed_in": "r²SCAN", "starting_structure": "a calculated one from the Materials Project"}, "ground_state": {"method": "r²SCAN", "program": "our DFT code", "energy_above_hull_meV_per_atom": 30, "magnetic_order_without_4f_moments": "none"}, "notes_on_the_results": {"notes": ["In 10²¹ V/m², Vzz comes out as −4.17 (asymmetry 0.00) at Pr. That isn't given as a value, since the 4f electrons are frozen as a round shell, which leaves out their own gradient.", "By Löwdin's projections, O1's p orbital along the axis of Vzz holds 1.96 electrons, and the two across it 1.55 each on average; O2's p orbital along the axis of Vzz holds 1.48 electrons, and the two across it 1.81 each on average; O3's p orbital along the axis of Vzz holds 1.55 electrons, and the two across it 1.77 each on average. These counts move charge from anions to cations, so they compare only between sites with like neighbours, and to about 0.03 electron. In our tests such counts followed large changes of a gradient, but not always those of about 10%.", "Where the asymmetry is near 1, Vzz's sign and axis say little."]}, "run_times": {"this_property": ["Our DFT code, r²SCAN single point with electric field gradients (22 atoms, 6×6×6 k-mesh): 20 s on 4 vCPUs (AMD EPYC).", "Our DFT code, r²SCAN single point (22 atoms, 6×6×6 k-mesh): 25 s on 4 vCPUs (AMD EPYC).", "Together these used 3.0 vCPU-minutes."]}}